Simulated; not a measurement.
{"formula": "YCo3H2", "space_group": "R-3m", "property": "relaxed structure and formation energy", "method": {"name": "r²SCAN", "program": "dft", "known_error": "On magnetic metals in our tests, it missed measured formation enthalpies by 0.08 eV per atom and volumes by 2% on average. Its competing phases and elements may have used any of our builds. Put on one zero, their energies agreed within 0.13 meV per atom in nine of ten, but about one magnetic run in fifty ended in another state."}, "notes": ["A learned potential took the relaxation's first steps, and DFT finished it. No distortion of lower symmetry was looked for, except any that an order of spins or orbitals brings, so the crystal may be unstable against one.", "The hull is built from a list of measured and predicted phases of these elements, in the same method. Most of those were relaxed by a learned potential and then loosely by DFT, which in a few left the potential's cell as it was.", "In our tests the cohesive energies of 22 transition metals missed by 0.4 eV per atom on average, and a compound carries its elements' errors in proportion.", "The states at the Fermi level are averaged over about 0.1 eV.", "The formation energy leaves out zero-point energy, which matters with so much hydrogen.", "A label such as Y1 counts that element's sites, in the structure's order.", "Our list of phases has no other structure of this formula, so none was compared.", "r²SCAN can give a metal moments that are too large, or that the real one lacks, and can choose the wrong order.", "r²SCAN puts the magnetic metals Cr, Fe and Co too low in energy beside many of their compounds, so this crystal's energy above the hull may be too high."], "values": {"formation_energy_eV_per_atom": -0.198, "energy_above_hull_meV_per_atom": 201, "cohesive_energy_eV_per_atom": 4.03, "band_gap_eV": 0.0, "states_at_fermi_level_per_eV_per_atom": 0.27, "unenhanced_sommerfeld_coefficient_mJ_per_K2_per_mol_of_atoms": 0.63, "density_g_per_cm3": 6.9, "volume_Å3_per_atom": 10.75, "magnetic_order": "ferrimagnetic", "kind_of_order_is_decided_in_this_method": true, "net_moment_μB_per_formula_unit": 3.6, "dimensions_of_bonding": 3, "is_polar": false, "nearest_neighbours_Å": {"Co–H": 1.67, "Co–Co": 2.33, "Y–H": 2.41, "Y–Co": 2.85}, "neighbours": {"Y1": "18 Co (6 at 2.85 and 12 at 3.15 Å) and 2 Y at 3.56 Å", "Y2": "9 H (3 at 2.41 and 6 at 2.47 Å), 9 Co (6 at 2.93 and 3 at 3.03 Å) and 4 Y (3 at 3.52 and 1 at 3.56 Å)", "Co1": "6 H at 1.67 Å, 6 Co at 2.98 Å and 6 Y at 3.03 Å [CoH₆ octahedron, angles 86 to 94°]", "Co2": "9 Co (3 at 2.33, 3 at 2.53 and 3 at 2.86 Å) and 3 Y at 2.85 Å", "Co3": "1 H at 1.73 Å, 6 Co at 2.33 to 2.53 Å and 4 Y (2 at 2.93 and 2 at 3.15 Å) [1 more Co at 2.98 Å]", "H": "2 Co at 1.67 and 1.73 Å (122° apart) and 3 Y (1 at 2.41 and 2 at 2.47 Å)"}, "lowest_mixture_of_other_formulas": [{"formula": "YH2", "space_group": "Fm-3m", "share_of_atoms": 0.5, "formation_energy_eV_per_atom": -0.799, "structure_is_from": "the Materials Project"}, {"formula": "Co", "share_of_atoms": 0.5}], "energy_above_that_mixture_meV_per_atom": 201}, "structure": {"cell": {"a": 4.927, "c": 27.603}, "sites": [["Y", "3a", 0, 0, 0], ["Y", "6c", 0, 0, 0.129], ["Co", "3b", 0, 0, 0.5], ["Co", "6c", 0, 0, 0.3283], ["Co", "18h", 0.164, 0.836, 0.4047], ["H", "18h", 0.1648, 0.8352, 0.4674]], "relaxed_in": "r²SCAN", "before_relaxation": {"source": "a calculated one from the Materials Project", "space_group": "R-3m", "cell": {"a": 4.941, "c": 27.388}, "sites": [["Y", "3a", 0, 0, 0], ["Y", "6c", 0, 0, 0.1281], ["Co", "3b", 0, 0, 0.5], ["Co", "6c", 0, 0, 0.3321], ["Co", "18h", 0.1659, 0.8341, 0.405], ["H", "18h", 0.1636, 0.8364, 0.4678]]}}, "measured": ["The measured magnetic order is ferromagnetic, at 50 K, by neutron diffraction, on a powder of the deuteride (Liu et al., Physical Review B, 2007).", "A real order can be non-collinear, or repeat over a longer distance than any of the few arrangements that are calculated."], "notes_on_the_results": {"notes": ["Through its 9 H, Y2 shares faces with 3 Y and 3 Co, and corners with 6 Y and 9 Co. Through its 6 H, Co1 shares faces with 6 Y, and corners with 6 Co (Co–H–Co 122°). Through its 1 H, Co3 shares corners with 3 Y and 1 Co (Co–H–Co 122°).", "The formation energy is relative to hcp Y (ferromagnetic in r²SCAN, unlike the real metal; the moments lower that metal by about 40 meV per Y atom), ferromagnetic fcc Co (lower in r²SCAN than its usual form) and H₂ molecules.", "Its electrons could fill whole bands, but these overlap the next by at least 0.86 eV."]}, "run_times": {"relaxation_and_ground_state": ["r²SCAN single point (18 atoms, 50 k-points, spin-polarised): 3.2 min on 4 vCPUs (AMD EPYC).", "r²SCAN single point, 3 runs (36 atoms, spin-polarised, light settings): from 41 s to 5.1 min (both of those: 98 k-points) on 16 vCPUs (AMD EPYC), summing to 6.8 min.", "r²SCAN relaxation, 7 runs (spin-polarised): from 24 s (18 atoms, 256 k-points, 7 steps) to 2.2 min (18 atoms, 242 k-points, 11 steps) on 16 vCPUs (AMD EPYC), summing to 9.2 min.", "r²SCAN single point (18 atoms, 196 k-points, light settings): 12 s on 4 vCPUs (AMD EPYC).", "r²SCAN single point, 52 runs (spin-polarised): from 8 s to 95 s (both of those: 18 atoms, 196 k-points, light settings) on 16 vCPUs, summing to 32 min.", "r²SCAN relaxation, with its SCF unconverged (18 atoms, 242 k-points, spin-polarised, 2 steps): 5.2 min on 16 vCPUs (AMD EPYC).", "r²SCAN relaxation (18 atoms, 242 k-points, spin-polarised, 11 steps): 24 min on 16 vCPUs (AMD EPYC).", "r²SCAN single point with band energies (18 atoms, 500 k-points, bands at 150 k-points, spin-polarised): 30 s on 16 vCPUs (AMD EPYC).", "Together these used 21 vCPU-hours."]}}